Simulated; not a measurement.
{"formula": "Eu2NiRhIn4", "space_group": "Amm2", "property": "orbital make-up of the electronic states", "method": {"name": "r²SCAN, with Löwdin's projections of the states", "program": "our DFT code", "known_error": "In our tests on 61 crystals, our DFT code and VASP agreed within 0.05 eV on a centre and 1 point on a share nine times in ten, but another choice of orbitals often changes a share by 10 to 60% of itself, and typically moves a centre by 0.1 eV, or by 0.3 for an early metal's d and 0.7 for a metal's p."}, "notes": ["Our DFT code projects the states on free atoms' orbitals, made orthogonal by Löwdin's method, and our own script averages over energy, so counts and shares are approximate.", "A shell's centre is the mean energy of the middle 80% of its filled states, over all its element's atoms, and its marks are the means around their 10% and 90% points. Its count includes its share of the bonds, so a formally empty shell has one too.", "Energies are from the Fermi level, and states are counted down to −12 eV, or −17 for Eu 5d, In 5s and In 5p. A shell may have gaps between its marks, so its centre is a mean and needn't be a level. Weight in a distant band can pull a mark far out, and the centre too.", "Densities of states are of both spins, and are converged to about 5%, except beside narrow peaks and in dips. Those at the Fermi level are averaged over about 0.1 eV, so beside a steep edge they take in its tail.", "The rest of the states lies in shells that aren't named, such as most elements' outer s, or in no orbital, as between the atoms. Most metals' empty p shells aren't projected on, so their neighbours' counts and shares take in part of that weight.", "The d shell of Eu is wide enough to take in part of the neighbours' states, so its weight in the filled states and at the Fermi level can be too high.", "These states are calculated without spin–orbit coupling, which would split Eu 4f and In 5p.", "The remaining notes are on the crystal's structure and ground state.", "r²SCAN puts Eu's filled 4f levels too high, which narrows the gap of a compound of divalent Eu or closes it, and its volume can be 5% too small.", "r²SCAN can choose the wrong magnetic order in a metal."], "structure": {"cell": {"a": 7.792, "b": 4.408, "c": 10.466}, "sites": [["Eu", "2a", 0, 0, 0], ["Eu", "2b", 0.5, 0, 0.1207], ["Ni", "2a", 0, 0, 0.2774], ["Rh", "2b", 0.5, 0, 0.8445], ["In", "4c", 0.192, 0, 0.7112], ["In", "4c", 0.2978, 0, 0.4068]], "relaxed_in": "r²SCAN", "starting_structure": "a calculated one from the Open Quantum Materials Database"}, "values": {"filled_shells": {"Eu 5d": {"electrons_per_atom": 1.7, "centre_eV": -2.83, "lower_mark_eV": -6.6, "upper_mark_eV": -0.4}, "Eu 4f": {"electrons_per_atom": 6.8, "centre_eV": -0.34, "lower_mark_eV": -0.5, "upper_mark_eV": -0.2}, "Ni 3d": {"electrons_per_atom": 8.9, "centre_eV": -1.55, "lower_mark_eV": -2.3, "upper_mark_eV": -0.9}, "Rh 4d": {"electrons_per_atom": 8.5, "centre_eV": -2.13, "lower_mark_eV": -3.4, "upper_mark_eV": -1.0}, "In 5s": {"electrons_per_atom": 1.0, "centre_eV": -5.9, "lower_mark_eV": -8.0, "upper_mark_eV": -2.4}, "In 5p": {"electrons_per_atom": 2.0, "centre_eV": -2.7, "lower_mark_eV": -6.3, "upper_mark_eV": -0.5}}, "states_at_the_fermi_level_per_eV_per_atom": 0.72, "mean_states_per_eV_per_atom_in_ranges_from_the_fermi_level": {"−1.5 to 0 eV": 1.91, "−0.3 to 0 eV": 2.27, "0 to 0.3 eV": 0.53, "0 to 1.5 eV": 0.43}, "shares_at_the_fermi_level_percent": {"Eu 4f": 35, "In 5p": 27, "Eu 5d": 14, "Rh 4d": 9, "Ni 3d": 7, "In 5s": 3, "the rest": 5}, "states_at_the_fermi_level_per_eV_per_atom_of_its_element": {"Eu 5d": 0.4, "Eu 4f": 1.0, "Ni 3d": 0.42, "Rh 4d": 0.5, "In 5s": 0.05, "In 5p": 0.39}}, "ground_state": {"method": "r²SCAN", "program": "our DFT code", "energy_above_hull_meV_per_atom": 13, "magnetic_order": "ferromagnetic"}, "notes_on_the_results": {"notes": ["Within 1.5 eV of the Fermi level the density of states, per eV and atom and averaged over about 0.1 eV, is highest (6.92) at −0.35 eV. It stays above half of that from −0.42 to −0.23 eV. Within 1.5 eV of the Fermi level it is lowest (0.32) at +1.30 eV."]}, "run_times": {"this_property": ["Our DFT code, r²SCAN single point with density of states (8 atoms, 405 k-points, 2,304-point k-mesh for the density of states, spin-polarised): 4.1 min on 16 vCPUs (Intel Xeon)."]}}